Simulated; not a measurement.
{"material": "amorphous Si₈₈B₁₂ oxynitride with 80% N", "family": "silicate glasses and oxynitrides", "design": {"base": "Si", "second": "B", "second_percent": 12, "third": null, "third_percent": 0, "fourth": null, "fourth_percent": 0, "nitrogen": 80}, "nominal_atomic_percent": {"B": 5.03, "N": 46.47, "O": 11.62, "Si": 36.89}, "method": "One cell of this glass, which learned potentials quenched from the melt and DFT then relaxed. One cell's values scatter about the glass's. Springs kept the hot anions from pairing. So fast a quench leaves more disorder than a real glass has, and the composition may really crystallise or unmix. VASP then calculated the cells in r²SCAN+rVV10 at one k-point, without spin. A cell counts as relaxed if no force is over 0.15 eV/Å. A learned potential proposes how the ions follow a strain or a field, and directions in which it slides are pinned. That can leave one cell's modulus a fifth too high. The moduli are Voigt's averages, an upper bound. Neighbours are counted within 1.32 times the cation's usual distance to its three nearest anions, and their means are over the cations. The mean bond length averages each kind of bond's median. The formation energy is from the elements' crystals and molecules, whose runs had their own cutoff and k-meshes, with no correction. The electrons' responses are plain r²SCAN's. The spectrum is of independent electrons on a finer mesh, with the empty bands raised by HSE06's shift. Tauc's line is fitted where α is 30,000 to 200,000 per cm, and no gap is given where it ends well below the cells' lowest transitions. The index is at 633 nm, from ε∞ in a finite field, with that spectrum's dispersion.", "check_against_measurements": {"summary": "Against measurements on dense films and bulk glasses of oxides and oxynitrides, this method's mean error, and its root-mean-square error in a change, were: density 1% low and 5% (45 cases); Young's modulus 18% low and 21% (29 cases); index 1% high and 3% (34 cases); dielectric constant κ 3% low and 37% (76 cases); Tauc gap 13% low and 23% (31 cases, and 1 with no value). Over amorphous materials of all sorts, they were 1% high and 2% for 50 bond lengths, and 1% high and 13% for 53 coordination numbers. No formation energy or thermal conductivity was compared.", "properties": {"density": {"bar": "met", "least_change_taken_as_resolved": "12%"}, "Young's modulus": {"bar": "missed, with an error in a change of 21% (23% among films), against a bar of 11% and 64% for predicting no change", "least_change_taken_as_resolved": "26%"}, "refractive index": {"bar": "missed, with an error in a change of 4.1% among films, against a bar of 3.5% and 19% for predicting no change", "least_change_taken_as_resolved": "7%"}, "dielectric constant κ": {"bar": "missed, with an error in a change of 37% (45% among films), against a bar of 15% and 90% for predicting no change", "least_change_taken_as_resolved": "45%"}, "Tauc gap": {"bar": "missed, with an error in a change of 23%, against a bar of 9% and 39% for predicting no change", "least_change_taken_as_resolved": "26%"}, "mean bond length": {"bar": "missed, with an error in a change of 2.7% among films, against a bar of 2% and 22% for predicting no change", "least_change_taken_as_resolved": "4%"}, "mean coordination number": {"bar": "missed, with an error in a change of 13% (15% among films), against a bar of 10% and 69% for predicting no change", "least_change_taken_as_resolved": "17%"}}}, "atoms_in_the_cell": {"B": 5, "N": 47, "O": 11, "Si": 37}, "density_g_per_cm3": 3.005, "youngs_modulus_gpa": 257.027, "mean_coordination": 3.905, "mean_bond_length_angstrom": 1.7, "formation_energy_ev_per_atom": -1.372, "static_dielectric_constant": 7.737, "refractive_index": 1.967, "tauc_gap_ev": 4.88, "bulk_modulus_gpa": 173.793, "shear_modulus_gpa": 102.523, "electronic_dielectric_constant": 3.772, "hse06_gap_between_levels_at_gamma_ev": 4.521, "failures": [], "structure_from_the_learned_potential": {"cubic_cell_side_angstrom": 10.222, "positions_angstrom": {"B": [[7.65, 9.002, 0.625], [0.968, 2.506, 2.955], [6.484, 5.101, 0.469], [7.143, 7.085, 9.061], [7.711, 6.697, 5.934]], "N": [[7.62, 5.652, 1.173], [1.251, 3.252, 7.029], [2.308, 5.44, 0.973], [10.059, 1.015, 8.306], [5.168, 9.725, 3.003], [1.441, 2.406, 4.339], [6.526, 7.573, 6.088], [3.627, 4.492, 8.237], [3.086, 7.286, 9.196], [6.51, 4.374, 9.411], [3.922, 7.396, 1.845], [8.144, 2.881, 0.659], [0.591, 8.462, 8.088], [2.388, 9.562, 2.928], [9.039, 2.385, 5.074], [7.732, 0.955, 2.866], [9.027, 7.457, 6.007], [8.513, 6.665, 8.57], [1.542, 5.904, 3.678], [5.119, 5.364, 0.709], [3.832, 7.526, 4.498], [7.588, 9.375, 4.69], [2.716, 0.024, 8.194], [10.061, 9.926, 4.334], [9.972, 4.724, 5.282], [4.093, 8.238, 6.973], [6.399, 3.651, 4.317], [9.135, 3.772, 8.451], [7.594, 5.292, 5.74], [2.773, 0.245, 5.406], [5.737, 6.746, 8.686], [4.523, 1.834, 8.4], [0.97, 5.669, 8.587], [8.091, 0.087, 0.19], [9.053, 7.059, 3.467], [7.481, 8.571, 1.989], [5.587, 0.209, 6.568], [9.032, 4.416, 3.063], [3.466, 0.45, 0.799], [8.098, 9.376, 7.602], [7.375, 1.698, 8.442], [5.924, 3.311, 7.012], [1.536, 3.48, 2.106], [4.042, 4.765, 3.171], [3.809, 3.017, 5.594], [4.05, 1.974, 3.301], [2.185, 6.238, 6.557]], "O": [[9.933, 4.88, 0.463], [1.605, 8.163, 0.922], [6.18, 6.502, 3.113], [4.896, 5.559, 5.951], [4.981, 9.433, 9.254], [1.282, 3.031, 9.633], [5.853, 1.469, 1.185], [7.222, 8.107, 9.92], [1.329, 8.157, 5.079], [1.012, 0.109, 0.105], [10.159, 1.71, 2.581]], "Si": [[7.523, 1.394, 1.233], [6.901, 9.273, 6.272], [4.594, 0.896, 2.078], [3.889, 8.57, 3.113], [5.996, 1.647, 7.49], [0.382, 3.18, 5.472], [4.993, 5.203, 9.155], [1.274, 4.164, 0.559], [1.747, 7.147, 8.049], [9.172, 1.149, 3.826], [6.89, 9.699, 3.184], [9.191, 8.014, 7.595], [4.547, 7.986, 8.62], [10.033, 5.634, 3.863], [1.54, 9.637, 4.427], [4.858, 6.006, 2.27], [7.683, 3.204, 9.179], [2.424, 4.869, 2.636], [3.752, 9.904, 6.718], [2.041, 9.733, 1.22], [8.432, 0.426, 8.718], [4.771, 3.388, 3.984], [4.227, 3.175, 7.29], [7.636, 6.907, 2.43], [2.267, 6.836, 4.947], [4.89, 7.185, 5.838], [2.728, 7.042, 0.656], [9.561, 5.364, 8.911], [6.139, 4.487, 5.812], [0.283, 2.681, 8.353], [3.005, 1.816, 4.702], [1.08, 10.056, 8.692], [2.027, 4.781, 7.487], [3.925, 0.513, 9.336], [9.096, 8.464, 4.592], [8.33, 4.001, 4.674], [8.646, 4.314, 1.45]]}}, "structure_relaxed_by_dft": {"cubic_cell_side_angstrom": 10.213, "positions_angstrom": {"B": [[7.635, 9.0, 0.623], [0.966, 2.494, 2.947], [6.485, 5.082, 0.478], [7.139, 7.076, 9.059], [7.704, 6.694, 5.931]], "N": [[7.62, 5.644, 1.175], [1.258, 3.243, 7.017], [2.301, 5.435, 0.971], [10.048, 1.013, 8.293], [5.163, 9.721, 2.993], [1.435, 2.402, 4.333], [6.517, 7.569, 6.087], [3.62, 4.484, 8.231], [3.083, 7.279, 9.193], [6.512, 4.371, 9.404], [3.914, 7.394, 1.841], [8.138, 2.884, 0.655], [0.591, 8.458, 8.082], [2.382, 9.559, 2.926], [9.027, 2.38, 5.067], [7.722, 0.961, 2.861], [9.021, 7.447, 6.001], [8.508, 6.653, 8.562], [1.546, 5.889, 3.677], [5.117, 5.345, 0.713], [3.828, 7.527, 4.493], [7.59, 9.368, 4.689], [2.709, 0.028, 8.198], [10.054, 9.92, 4.334], [9.966, 4.721, 5.284], [4.083, 8.233, 6.974], [6.397, 3.645, 4.317], [9.138, 3.765, 8.434], [7.585, 5.293, 5.728], [2.773, 0.245, 5.405], [5.729, 6.744, 8.683], [4.519, 1.831, 8.396], [0.97, 5.671, 8.574], [8.073, 0.094, 0.184], [9.049, 7.047, 3.46], [7.487, 8.57, 1.99], [5.584, 0.204, 6.569], [9.038, 4.403, 3.06], [3.45, 0.454, 0.806], [8.091, 9.364, 7.601], [7.374, 1.702, 8.416], [5.91, 3.312, 7.005], [1.541, 3.463, 2.096], [4.043, 4.761, 3.164], [3.81, 3.01, 5.586], [4.041, 1.976, 3.293], [2.19, 6.234, 6.548]], "O": [[9.929, 4.873, 0.456], [1.587, 8.153, 0.926], [6.173, 6.506, 3.105], [4.889, 5.556, 5.947], [4.975, 9.433, 9.256], [1.286, 3.022, 9.62], [5.844, 1.474, 1.174], [7.232, 8.091, 9.919], [1.321, 8.145, 5.059], [0.994, 0.109, 0.11], [10.15, 1.693, 2.575]], "Si": [[7.515, 1.399, 1.227], [6.901, 9.265, 6.273], [4.589, 0.9, 2.074], [3.885, 8.566, 3.105], [5.99, 1.648, 7.48], [0.374, 3.174, 5.471], [4.986, 5.2, 9.152], [1.281, 4.154, 0.554], [1.755, 7.149, 8.038], [9.157, 1.141, 3.827], [6.887, 9.693, 3.183], [9.183, 8.001, 7.588], [4.543, 7.982, 8.62], [10.03, 5.628, 3.866], [1.54, 9.633, 4.428], [4.85, 6.004, 2.263], [7.683, 3.203, 9.159], [2.423, 4.854, 2.631], [3.755, 9.902, 6.721], [2.023, 9.727, 1.225], [8.422, 0.426, 8.709], [4.767, 3.387, 3.977], [4.215, 3.169, 7.289], [7.631, 6.905, 2.423], [2.271, 6.826, 4.942], [4.879, 7.186, 5.836], [2.718, 7.038, 0.655], [9.559, 5.357, 8.894], [6.134, 4.489, 5.813], [0.288, 2.673, 8.339], [2.997, 1.816, 4.697], [1.075, 10.049, 8.687], [2.026, 4.777, 7.481], [3.916, 0.518, 9.34], [9.104, 8.449, 4.586], [8.313, 3.991, 4.662], [8.645, 4.31, 1.452]]}}, "run_times": ["melt and quench on the learned potential PET-MAD-S 1.6 (with VASP's single points, to correct its pressure), 6 runs (98 to 100 atoms): 10,245 to 10,602 s each on 4 vCPUs (AMD EPYC).", "r²SCAN+rVV10 relaxation in VASP, 6 runs (98 to 100 atoms): 248 to 352 s each on 16 vCPUs (AMD EPYC).", "r²SCAN response to a field in VASP, 4 runs (98 to 100 atoms): 665 to 1,272 s each on 16 vCPUs (AMD EPYC).", "r²SCAN+rVV10 force constants in VASP, 4 runs (98 to 100 atoms): 385 to 888 s each on 16 vCPUs (AMD EPYC).", "r²SCAN+rVV10 elastic constants in VASP, 6 runs (98 to 100 atoms): 385 to 816 s each on 16 vCPUs (AMD EPYC, Intel Xeon).", "HSE06 levels in VASP, 4 runs (98 to 100 atoms): 88 to 172 s each on 16 vCPUs (AMD EPYC).", "r²SCAN optical spectrum in VASP, 4 runs (98 to 100 atoms): 206 to 525 s each on 16 vCPUs (AMD EPYC, Intel Xeon)."]}